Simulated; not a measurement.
{"formula": "Hf4CO", "space_group": "P2_1/c", "property": "relaxed structure and formation energy", "method": {"name": "r²SCAN", "program": "dft", "known_error": "On alloys and other crystals with few anions or none in our tests, it missed measured formation enthalpies by 0.05 eV per atom and volumes by 1.5% on average. Its competing phases and elements may have used any of our builds. Put on one zero, their energies agreed within 0.13 meV per atom in nine of ten, but about one magnetic run in fifty ended in another state."}, "notes": ["A learned potential took the relaxation's first steps, and DFT finished it. No distortion of lower symmetry was looked for, except any that an order of spins or orbitals brings, so the crystal may be unstable against one.", "The values with spin–orbit coupling rest on a further run, with no atom moved. All the others leave it out.", "The hull is built from a list of measured and predicted phases of these elements, in the same method. Most of those were relaxed by a learned potential and then loosely by DFT, which in a few left the potential's cell as it was.", "In our tests the cohesive energies of 22 transition metals missed by 0.4 eV per atom on average, and a compound carries its elements' errors in proportion.", "The states at the Fermi level are averaged over about 0.1 eV.", "A label such as Hf1 counts that element's sites, in the structure's order.", "The formation energy is relative to hcp Hf, graphite and O₂ molecules.", "Our list of phases has no other structure of this formula, so none was compared."], "structure": {"cell": {"a": 6.439, "b": 5.23, "c": 6.412, "beta": 119.2}, "sites": [["Hf", "4e", 0.1645, 0.2395, 0.3381], ["Hf", "4e", 0.3346, 0.7325, 0.6608], ["C", "2a", 0, 0, 0], ["O", "2d", 0.5, 0, 0.5]], "relaxed_in": "r²SCAN", "before_relaxation": {"source": "a calculated one from the Alexandria database", "space_group": "P2_1/c", "cell": {"a": 6.461, "b": 5.248, "c": 6.436, "beta": 119.26}, "sites": [["Hf", "4e", 0.1643, 0.2397, 0.3373], ["Hf", "4e", 0.334, 0.7336, 0.6618], ["C", "2a", 0, 0, 0], ["O", "2d", 0.5, 0, 0.5]]}}, "values": {"formation_energy_eV_per_atom": -1.297, "energy_above_hull_meV_per_atom": 62, "cohesive_energy_eV_per_atom": 7.28, "band_gap_eV": 0.0, "states_at_fermi_level_per_eV_per_atom": 0.31, "unenhanced_sommerfeld_coefficient_mJ_per_K2_per_mol_of_atoms": 0.72, "density_g_per_cm3": 13.07, "volume_Å3_per_atom": 15.71, "magnetic_order": "none", "formation_energy_with_spin_orbit_eV_per_atom": -1.297, "band_gap_with_spin_orbit_eV": 0.0, "states_at_fermi_level_with_spin_orbit_per_eV_per_atom": 0.31, "dimensions_of_bonding": 3, "is_polar": false, "nearest_neighbours_Å": {"Hf–C": 2.24, "Hf–O": 2.25}, "neighbours": {"Hf1": "1 O at 2.26 Å, 2 C at 2.26 and 2.27 Å and 12 Hf at 3.13 to 3.37 Å", "Hf2": "1 C at 2.24 Å, 2 O at 2.25 and 2.29 Å and 12 Hf at 3.13 to 3.37 Å", "C": "6 Hf (2 at 2.24, 2 at 2.26 and 2 at 2.27 Å) [CHf₆ octahedron]", "O": "6 Hf (2 at 2.25, 2 at 2.26 and 2 at 2.29 Å) [OHf₆ octahedron]"}, "lowest_mixture_of_other_formulas": [{"formula": "Hf6O", "space_group": "P-31c", "share_of_atoms": 0.424, "formation_energy_eV_per_atom": -0.865, "structure_is_by_analogy": true}, {"formula": "Hf3C2", "space_group": "Fddd", "share_of_atoms": 0.417, "formation_energy_eV_per_atom": -0.929, "structure_is_from": "Alexandria"}, {"formula": "HfO2", "space_group": "P2_1/c", "share_of_atoms": 0.159, "formation_energy_eV_per_atom": -3.802, "structure_is_from": "the Materials Project"}], "energy_above_that_mixture_meV_per_atom": 62}, "notes_on_the_results": {"notes": ["Through its 2 C and 1 O, Hf1 shares an edge with 1 Hf, and corners with 13 Hf (Hf–C/O–Hf 89 to 180°). Through its 1 C and 2 O, Hf2 shares an edge with 1 Hf, and corners with 13 Hf (Hf–C/O–Hf 89 to 180°).", "No lower state came from starting with parallel spins."]}, "run_times": {"relaxation_and_ground_state": ["The learned potential PET-MAD, first guess at the structure, which DFT may not use (12 atoms): 12 s on 4 vCPUs (Intel Xeon).", "r²SCAN single point, 5 runs (12 atoms): from 14 s (160 k-points, light settings) to 3.6 min (504 k-points) on 4 vCPUs, summing to 5.3 min.", "r²SCAN relaxation (12 atoms, 192 k-points, 7 steps): 17 s on 16 vCPUs (AMD EPYC).", "r²SCAN relaxation (12 atoms, 504 k-points, 4 steps): 83 s on 4 vCPUs (Intel Xeon 6975P-C).", "r²SCAN single point with band energies (12 atoms, 240 k-points, bands at 336 k-points): 75 s on 4 vCPUs (Intel Xeon 6975P-C).", "r²SCAN single point with density of states (12 atoms, 90 k-points, 720-point k-mesh for the density of states): 51 s on 4 vCPUs (Intel Xeon 6975P-C).", "r²SCAN+SOC single point with density of states (12 atoms, 90 k-points, 720-point k-mesh for the density of states): 54 s on 16 vCPUs (AMD EPYC).", "Together these used 55 vCPU-minutes."]}}